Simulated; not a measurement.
{"formula": "SrAgGa2", "space_group": "R-3m", "property": "orbital make-up of the electronic states", "method": {"name": "r²SCAN, with Löwdin's projections of the states", "program": "our DFT code", "known_error": "In our tests on 61 crystals, our DFT code and VASP agreed within 0.05 eV on a centre and 1 point on a share nine times in ten, but another choice of orbitals often changes a share by 10 to 60% of itself, and typically moves a centre by 0.1 eV, or by 0.3 for an early metal's d and 0.7 for a metal's p."}, "notes": ["Our DFT code projects the states on free atoms' orbitals, made orthogonal by Löwdin's method, and our own script averages over energy, so counts and shares are approximate.", "A shell's centre is the mean energy of the middle 80% of its filled states, over all its element's atoms, and its marks are the means around their 10% and 90% points. Its count includes its share of the bonds, so a formally empty shell has one too.", "Energies are from the Fermi level, and states are counted down to −12 eV, or −17 for Ga 4s and Ga 4p. A shell may have gaps between its marks, so its centre is a mean and needn't be a level. Weight in a distant band can pull a mark far out, and the centre too.", "Densities of states are of both spins, and are converged to about 5%, except beside narrow peaks and in dips. Those at the Fermi level are averaged over about 0.1 eV, so beside a steep edge they take in its tail.", "The rest of the states lies in shells that aren't named, such as most elements' outer s, or in no orbital, as between the atoms. Most metals' empty p shells aren't projected on, so their neighbours' counts and shares take in part of that weight.", "The empty d shell of Sr is projected on for the shares, and not for the counts.", "The d shell of Sr is wide enough to take in part of the neighbours' states, so its weight at the Fermi level can be too high."], "values": {"filled_shells": {"Ag 4d": {"electrons_per_atom": 9.7, "centre_eV": -5.24, "lower_mark_eV": -6.3, "upper_mark_eV": -4.3}, "Ga 4s": {"electrons_per_atom": 1.4, "centre_eV": -5.83, "lower_mark_eV": -8.6, "upper_mark_eV": -1.6}, "Ga 4p": {"electrons_per_atom": 2.5, "centre_eV": -2.18, "lower_mark_eV": -6.5, "upper_mark_eV": -0.3}}, "states_at_the_fermi_level_per_eV_per_atom": 0.44, "mean_states_per_eV_per_atom_in_ranges_from_the_fermi_level": {"−1.5 to 0 eV": 0.55, "−0.3 to 0 eV": 0.69, "0 to 0.3 eV": 0.32, "0 to 1.5 eV": 0.31}, "shares_at_the_fermi_level_percent": {"Ga 4p": 59, "Sr 4d": 26, "Ga 4s": 5, "Ag 4d": 4, "the rest": 6}, "states_at_the_fermi_level_per_eV_per_atom_of_its_element": {"Sr 4d": 0.47, "Ag 4d": 0.074, "Ga 4s": 0.045, "Ga 4p": 0.52}}, "structure": {"cell": {"a": 4.422, "c": 16.997}, "sites": [["Sr", "3a", 0, 0, 0], ["Ag", "3b", 0, 0, 0.5], ["Ga", "6c", 0, 0, 0.2087]], "relaxed_in": "r²SCAN", "starting_structure": "a calculated one from the Alexandria database"}, "ground_state": {"method": "r²SCAN", "program": "our DFT code", "energy_above_hull_meV_per_atom": 100, "magnetic_order": "none"}, "notes_on_the_results": {"notes": ["Within 1.5 eV of the Fermi level the density of states, per eV and atom and averaged over about 0.1 eV, is highest (0.74) at −0.25 eV. It stays above half of that from −1.28 to +0.08 eV. Within 1.5 eV of the Fermi level it is lowest (0.28) at +1.30 eV."]}, "run_times": {"this_property": ["Our DFT code, r²SCAN single point with density of states, 2 runs (4 atoms, 10×10×10 k-mesh, 18×18×18 k-mesh for the density of states): 6 to 8 s each on 16 vCPUs (AMD EPYC).", "Of these, the runs added for the analysis of the shells (methods run: r²SCAN) used 2.1 vCPU-minutes.", "Of these, the runs added for the analysis of the Fermi level (methods run: r²SCAN) used 96 vCPU-seconds.", "A calculation may also rest on runs that weren't added for it."]}}